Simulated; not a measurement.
{"material": "amorphous Fe₃₉Co₂₅P₂₀B₁₆", "nominal_atomic_percent": {"B": 16.0, "Co": 25.0, "Fe": 39.0, "P": 20.0}, "how_its_cells_were_made": "The learned potential PET-OMat-S 1.0 cooled 4 melts of about 100 atoms (starting temperature 2300 to 2600 K) at 64 to 70 K/ps, with its pressure corrected to DFT's, to 45% of their starting temperature, and then to 300 K in a few ps. VASP, in r²SCAN at one k-point, with collinear spin from a ferromagnetic start, then relaxed each glass's atoms and volume at 0 K. So fast a quench leaves more disorder than a real glass has, and the composition may really crystallise or unmix.", "cell": "Number 4 of 4. One cell's values scatter about the glass's.", "atoms_in_the_cell": {"B": 16, "Co": 26, "Fe": 40, "P": 20}, "structure": {"method": "A learned potential's quench, relaxed in r²SCAN by VASP.", "cubic_cell_side_angstrom": 10.237, "positions_angstrom": {"B": [[1.86, 6.23, 9.5], [4.47, 1.49, 3.13], [1.12, 7.79, 4.99], [6.08, 9.35, 1.78], [7.59, 2.53, 6.74], [1.73, 2.0, 8.2], [4.76, 6.93, 4.28], [0.45, 3.07, 7.72], [0.82, 4.99, 0.01], [6.81, 1.68, 8.05], [1.91, 1.26, 6.5], [5.7, 10.03, 0.15], [4.24, 0.76, 10.11], [4.67, 1.81, 7.73], [1.95, 2.42, 5.21], [0.57, 9.36, 4.27]], "Co": [[1.19, 4.3, 6.01], [6.52, 6.79, 5.18], [9.5, 2.45, 1.87], [1.83, 8.2, 9.21], [10.1, 9.45, 10.15], [3.5, 2.08, 1.5], [3.15, 2.92, 6.79], [9.85, 4.8, 8.31], [9.56, 4.86, 4.34], [9.28, 3.29, 6.25], [5.75, 1.12, 1.57], [6.74, 0.73, 6.11], [7.3, 8.23, 3.07], [3.38, 6.54, 8.22], [5.1, 8.96, 6.19], [0.98, 3.2, 3.64], [7.43, 0.88, 9.86], [3.15, 7.19, 5.47], [5.56, 0.13, 8.41], [0.76, 2.89, 9.9], [4.73, 7.92, 2.5], [0.01, 5.17, 2.03], [0.47, 0.34, 7.69], [7.02, 8.55, 0.03], [10.05, 6.82, 9.92], [3.55, 5.8, 2.98]], "Fe": [[0.37, 1.06, 5.1], [2.01, 0.65, 10.13], [5.88, 10.18, 3.78], [2.02, 4.41, 8.52], [7.28, 1.91, 3.34], [3.12, 0.39, 7.97], [9.94, 7.54, 3.31], [8.19, 9.75, 7.98], [6.07, 6.47, 8.88], [5.39, 3.52, 2.54], [5.7, 3.14, 6.7], [1.5, 5.79, 4.01], [8.92, 2.28, 8.45], [4.11, 1.04, 5.56], [7.38, 4.14, 8.16], [4.69, 4.92, 5.01], [8.96, 4.19, 0.25], [0.35, 10.2, 2.36], [8.36, 7.1, 7.4], [7.91, 4.21, 2.57], [5.69, 2.54, 9.58], [6.39, 4.67, 0.42], [3.89, 6.14, 0.26], [1.07, 6.87, 6.97], [3.34, 2.47, 9.3], [7.18, 4.14, 4.91], [3.39, 3.18, 3.95], [2.15, 9.52, 5.75], [9.72, 8.83, 6.03], [5.98, 5.84, 2.91], [2.37, 0.8, 3.68], [8.08, 0.08, 1.78], [4.13, 8.67, 9.86], [4.65, 4.48, 8.48], [8.7, 10.12, 4.12], [1.79, 6.67, 1.37], [2.13, 8.37, 3.23], [8.1, 6.39, 1.39], [3.8, 9.92, 1.78], [2.2, 4.28, 1.65]], "P": [[7.25, 8.8, 5.34], [8.92, 1.03, 6.48], [9.03, 8.33, 1.36], [1.85, 8.93, 1.04], [8.13, 5.95, 9.39], [3.95, 9.03, 4.29], [6.35, 8.38, 7.96], [3.27, 8.48, 7.43], [7.31, 2.57, 1.08], [5.89, 6.96, 0.91], [6.12, 5.47, 6.84], [9.58, 5.6, 6.28], [10.09, 8.42, 8.26], [5.56, 2.47, 4.63], [4.21, 3.95, 0.56], [9.18, 2.64, 4.15], [8.08, 6.22, 3.73], [3.04, 5.21, 6.56], [1.41, 2.03, 1.82], [9.56, 1.24, 0.04]]}}, "density": {"method": "The volume that VASP's r²SCAN gave after the learned potential's quench.", "known_error": "Against 31 measured amorphous metals it was 3% high on average, and its root-mean-square error in a change was 9%.", "g_per_cm3": 7.06}}